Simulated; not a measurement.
{"formula": "Bi2CdSe4", "space_group": "C2/m", "property": "orbital make-up of the electronic states", "method": {"name": "r²SCAN+rVV10, with Löwdin's projections of the states", "program": "our DFT code", "known_error": "In our tests on 61 crystals, our DFT code and VASP agreed within 0.05 eV on a centre and 1 point on a share nine times in ten, but another choice of orbitals often changes a share by 10 to 60% of itself, and typically moves a centre by 0.1 eV, or by 0.3 for an early metal's d and 0.7 for a metal's p."}, "notes": ["Our DFT code projects the states on free atoms' orbitals, made orthogonal by Löwdin's method, and our own script averages over energy, so counts and shares are approximate.", "A shell's centre is the mean energy of the middle 80% of its filled states, over all its element's atoms, and its marks are the means around their 10% and 90% points. Its count includes its share of the bonds, so a formally empty shell has one too.", "In our tests against measurement (in arXiv:1505.05245 and arXiv:2007.11150), r²SCAN put the d states of Zn and Cd 1.6 to 3.2 eV too high.", "Energies are from the valence-band top, and states are counted down to −17 eV. A shell may have gaps between its marks, so its centre is a mean and needn't be a level. Weight in a distant band can pull a mark far out, and the centre too.", "The shares of the highest filled and the lowest empty state are means over any states that are degenerate with them. Those within 0.3 eV can differ, since a flatter band nearby can outweigh that state.", "The rest of the states lies in shells that aren't named, such as most elements' outer s, or in no orbital, as between the atoms. Most metals' empty p shells aren't projected on, so their neighbours' counts and shares take in part of that weight.", "These states are calculated without spin–orbit coupling, which would split Bi 6p and Se 4p.", "The remaining notes are on the crystal's structure and ground state.", "Without spin–orbit coupling, the gap in r²SCAN+rVV10 of a compound of Pb, Bi or Po can be far wider than the real one, as it is in PbTe and Bi₂Te₃.", "With spin–orbit coupling a gap in r²SCAN+rVV10 is usually too narrow, so it needn't be nearer the real one than the gap without."], "structure": {"cell": {"a": 13.604, "b": 4.137, "c": 15.278, "beta": 116.61}, "sites": [["Bi", "4i", 0.2197, 0, 0.3719], ["Bi", "4i", 0.3505, 0, 0.1398], ["Cd", "2a", 0, 0, 0], ["Cd", "2c", 0, 0, 0.5], ["Se", "4i", 0.0097, 0, 0.1779], ["Se", "4i", 0.1739, 0, 0.6829], ["Se", "4i", 0.3338, 0, 0.9537], ["Se", "4i", 0.3966, 0, 0.5616]], "relaxed_in": "r²SCAN+rVV10", "starting_structure": "a calculated one from the Open Quantum Materials Database"}, "values": {"filled_shells": {"Bi 6s": {"electrons_per_atom": 2.0, "centre_eV": -10.24, "lower_mark_eV": -13.5, "upper_mark_eV": -4.0}, "Bi 6p": {"electrons_per_atom": 2.3, "centre_eV": null, "lower_mark_eV": null, "upper_mark_eV": -1.6}, "Cd 4d": {"electrons_per_atom": 10.0, "centre_eV": -8.11, "lower_mark_eV": -8.3, "upper_mark_eV": -8.0}, "Se 4p": {"electrons_per_atom": 4.7, "centre_eV": -2.17, "lower_mark_eV": -4.8, "upper_mark_eV": -0.5}}, "shares_within_0.3_eV_of_the_valence_band_top_percent": {"Se 4p": 85, "Bi 6s": 9, "Bi 6p": 2, "Cd 4d": 1, "the rest": 2}, "shares_within_0.3_eV_of_the_conduction_band_bottom_percent": {"Bi 6p": 60, "Se 4p": 18, "Bi 6s": 1, "the rest": 22}, "shares_of_the_highest_filled_state_percent": {"Se 4p": 86, "Bi 6s": 11, "Cd 4d": 1, "Bi 6p": 1, "the rest": 1}, "shares_of_the_lowest_empty_state_percent": {"Bi 6p": 61, "Se 4p": 15, "Bi 6s": 1, "the rest": 24}}, "ground_state": {"method": "r²SCAN+rVV10", "program": "our DFT code", "energy_above_hull_meV_per_atom": 5, "magnetic_order": "none"}, "notes_on_the_results": {"notes": ["Part of Bi 6p lies far down, among the s bands, which pull its lower mark down to −11.0 eV, and can pull its centre too, which comes out at −3.77 eV, so neither is given as a value."]}, "run_times": {"this_property": ["Our DFT code, r²SCAN+rVV10 single point with density of states (14 atoms, 7×7×7 k-mesh, 14×14×14 k-mesh for the density of states): 3.6 min on 16 vCPUs (Intel Xeon)."]}}